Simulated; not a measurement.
{"formula": "Ba3Ag4Bi4", "space_group": "Immm", "property": "surface energy and work function", "of": {"face": "(0 0 1)", "terminations": ["BaBi2, with Ba at 2.21 Å beneath it as cut", "Ba, with 2 Ag at 0.58 Å beneath it as cut"]}, "method": {"name": "r²SCAN+rVV10 on a slab", "program": "dft", "known_error": "In our r²SCAN tests, work functions were 0.2 eV too low on average and up to 0.7 (37 faces of 16 crystals), and five elements' mean surface energies within 21% of measurement; compounds' are untested."}, "notes": ["The surface stress is rough: in our test on one face of a metal, it went from 0.8 to 1.9 N/m with the mesh and the thickness.", "The cut breaks 12.7 Ba–Bi (3.61 to 3.71 Å), 7.6 Ba–Ba (4.41 Å) and 5.1 Ag–Bi (2.93 Å) bonds per nm², for the two new faces together.", "The slab's two sides differ, so its energy and stress are their means, and any pair of numbers is in the order of the terminations.", "The slab is bare and stoichiometric. A learned potential (PET-OMat) chose its cut and starting positions, from which r²SCAN+rVV10 relaxed it, with its middle held. A reconstruction may have been missed, and no other thickness was tried.", "The values leave out spin–orbit coupling."], "values": {"mean_surface_energy_J_per_m2": 0.8, "work_function_eV": [3.98, 2.01], "mean_tensile_surface_stress_averaged_over_directions_N_per_m": 0.3, "outer_atoms_move_out_from_slab_middle_A": [{"Ba": -0.03, "Bi": 0.02}, {"Ba": -0.12}]}, "structure": {"cell": {"a": 5.152, "b": 7.645, "c": 16.569}, "sites": [["Ba", "2a", 0, 0, 0], ["Ba", "4j", 0.5, 0, 0.3668], ["Ag", "8l", 0, 0.315, 0.3317], ["Bi", "4h", 0, 0.1976, 0.5], ["Bi", "4i", 0, 0, 0.218]], "relaxed_in": "r²SCAN+rVV10", "starting_structure": "a calculated one, made by putting other elements into a structure from the Materials Project or the Crystallography Open Database and relaxing it with the learned potential PET-OMat", "slab": {"atoms": 22, "thickness_A": 16.6, "surface_cell": {"a": 5.15, "b": 7.65, "gamma": 90.0}}}, "ground_state": {"method": "r²SCAN+rVV10", "program": "dft", "energy_above_hull_meV_per_atom": 17, "magnetic_order": "none"}, "notes_on_the_results": {"notes": ["Another cut of this face gives 0.76 J/m², as the mean of its two sides.", "Another cut of this face gives 0.85 J/m²."]}, "run_times": {"this_property": ["The learned potential PET-OMat, first guess at the structure, which DFT may not use (11 atoms): 7 s on 4 vCPUs (Intel Xeon).", "The learned potential PET-OMat, screening and relaxations of candidate slabs, 3 runs (at most 112 atoms): from 37 s (1 face) to 4.8 min (13 faces) on 16 vCPUs, summing to 6.1 min.", "r²SCAN+rVV10 relaxation in a fixed cell (22 atoms, 28 k-points, cell with vacuum, 5 steps): 2.1 min on 4 vCPUs (Intel Xeon 6975P-C).", "r²SCAN+rVV10 relaxation in a fixed cell, 4 runs (cell with vacuum): from 42 s (55 atoms, 15 k-points, 6 steps) to 2.4 min (44 atoms, 20 k-points, 6 steps) on 16 vCPUs, summing to 5.2 min.", "r²SCAN+rVV10 single point, 2 runs: 2.1 min (11 atoms, 660 k-points) and 3.6 min (22 atoms, 66 k-points, cell with vacuum) on 4 vCPUs (Intel Xeon 6975P-C).", "r²SCAN+rVV10 single point, 8 runs: from 25 s (11 atoms, 704 k-points) to 2.3 min (11 atoms, 832 k-points) on 16 vCPUs (Intel Xeon), summing to 10 min.", "Together these used 6.3 vCPU-hours.", "These runs were for 5 cuts of its faces together."]}}